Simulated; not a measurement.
{"formula": "Sr2NF", "space_group": "R3m", "property": "orbital make-up of the electronic states", "method": {"name": "r²SCAN, with Löwdin's projections of the states", "program": "our DFT code", "known_error": "In our tests on 61 crystals, our DFT code and VASP agreed within 0.05 eV on a centre and 1 point on a share nine times in ten, but another choice of orbitals often changes a share by 10 to 60% of itself, and typically moves a centre by 0.1 eV, or by 0.3 for an early metal's d and 0.7 for a metal's p."}, "notes": ["Our DFT code projects the states on free atoms' orbitals, made orthogonal by Löwdin's method, and our own script averages over energy, so counts and shares are approximate.", "A shell's centre is the mean energy of the middle 80% of its filled states, over all its element's atoms, and its marks are the means around their 10% and 90% points. Its count includes its share of the bonds, so a formally empty shell has one too.", "What a shell has below the lowest energy that is counted, as in the 2s bands of N, O and F, is left out, so its count can be short.", "Energies are from the valence-band top, and states are counted down to −12 eV. A shell may have gaps between its marks, so its centre is a mean and needn't be a level. Weight in a distant band can pull a mark far out, and the centre too.", "The shares of the highest filled and the lowest empty state are means over any states that are degenerate with them. Those within 0.3 eV can differ, since a flatter band nearby can outweigh that state.", "The empty d shell of Sr is projected on for the shares, and not for the counts.", "The d shell of Sr is wide enough to take in part of the neighbours' states, so its weight in the filled states can be too high.", "The remaining notes are on the crystal's structure and ground state.", "The gap in r²SCAN is typically 20 to 30% too narrow, by our tests."], "caution": "Some of these results are doubtful; see the notes after them.", "structure": {"cell": {"a": 3.703, "c": 19.242}, "sites": [["Sr", "3a", 0, 0, 0], ["Sr", "3a", 0, 0, 0.1886], ["N", "3a", 0, 0, 0.5937], ["F", "3a", 0, 0, 0.422]], "relaxed_in": "r²SCAN", "starting_structure": "a calculated one from the Alexandria database"}, "values": {"filled_shells": {"N 2p": {"electrons_per_atom": 4.9, "centre_eV": -0.36, "lower_mark_eV": -0.9, "upper_mark_eV": -0.1}, "F 2p": {"electrons_per_atom": 5.8, "centre_eV": -5.79, "lower_mark_eV": -6.0, "upper_mark_eV": -5.7}}, "shares_within_0.3_eV_of_the_valence_band_top_percent": {"N 2p": 74, "Sr 4d": 22, "the rest": 4}, "shares_within_0.3_eV_of_the_conduction_band_bottom_percent": {"N 2p": 4, "Sr 4d": 4, "the rest": 91}, "shares_of_the_highest_filled_state_percent": {"N 2p": 76, "Sr 4d": 20, "F 2p": 1, "the rest": 3}, "shares_of_the_lowest_empty_state_percent": {"Sr 4d": 1, "the rest": 98}}, "ground_state": {"method": "r²SCAN", "program": "our DFT code", "energy_above_hull_meV_per_atom": 60, "magnetic_order": "none"}, "notes_on_the_results": {"notes": ["The rest of the states lies in shells that aren't named, such as most elements' outer s, or in no orbital, as between the atoms. At the conduction-band bottom it is so large that the named shells are a poor description. Most metals' empty p shells aren't projected on, so their neighbours' counts and shares take in part of that weight.", "The remaining notes are on the crystal's structure and ground state.", "The crystal lies 60 meV per atom above another structure of this formula, one built by analogy in space group R-3m."]}, "run_times": {"this_property": ["Our DFT code, r²SCAN single point with density of states, 2 runs (4 atoms, 8×8×8 k-mesh, 18×18×18 k-mesh for the density of states): 34 to 50 s each on 4 vCPUs.", "Of these, the runs added for the analysis of the shells (methods run: r²SCAN) used 2.3 vCPU-minutes.", "Of these, the runs added for the analysis of the band edges (methods run: r²SCAN) used 3.3 vCPU-minutes.", "A calculation may also rest on runs that weren't added for it."]}}